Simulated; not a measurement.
{"formula": "FeCr2Se4", "space_group": "C2/m", "property": "electronic permittivity and Born charges", "method": {"name": "HSE06 perturbation theory, with the ions held, on the structure from r²SCAN, in its magnetic order", "program": "dft", "known_error": "In our tests of HSE06 on 15 magnetic insulators, beside four in which it gave no value or didn't finish, the electronic permittivity was typically 6% from the measured one, and no crystal's mean error was much over 10%, except in two compounds of Eu, whose values were 20 and 51% too high."}, "notes": ["The structure's stability wasn't tested in HSE06.", "The remaining notes are on the crystal's structure and ground state.", "r²SCAN's large moments can open a gap in a chalcogenide or pnictide of Fe, Co or Ni that is really a metal, as FeSe is, though a real gap may also be over twice as wide.", "r²SCAN can choose the wrong magnetic order, or give one to a crystal that really has none."], "caution": "Some of these results are doubtful; see the notes after them.", "values": {"electronic_permittivity": null, "refractive_index": null, "principal_refractive_indices": null, "birefringence": null, "reflectance_below_the_gap": null, "electronic_polarisability_Å3_per_formula_unit": null, "electronic_permittivity_tensor": null, "born_charges_e": null}, "structure": {"cell": {"a": 13.468, "b": 3.65, "c": 6.29, "beta": 118.41}, "sites": [["Fe", "2a", 0, 0, 0], ["Cr", "4i", 0.2563, 0, 0.2374], ["Se", "4i", 0.1228, 0, 0.7909], ["Se", "4i", 0.3643, 0, 0.7028]], "relaxed_in": "r²SCAN", "starting_structure": "a calculated one from the Materials Project"}, "ground_state": {"method": "r²SCAN", "program": "dft", "energy_above_hull_meV_per_atom": 23, "magnetic_order": "antiferromagnetic"}, "notes_on_the_results": {"notes": ["The numbers that follow are only as calculated, and are too unsure to count as results. The response to a field didn't converge with the k-points of our usual mesh, and a run on a finer one gave no result.", "Electronic permittivity ε∞, with the ions held: 11.06 along b, and from 9.47 to 10.68 in the plane of a and c, with a mean of 10.40. Well below the gap and above the vibrations, the mean gives a refractive index of 3.225, and the birefringence is 0.249.", "Born charges in e, as means over directions: Fe +2.48 (principal values +1.57, +2.21 and +3.67), Cr +2.10 (principal values +0.88, +2.69 and +2.73), Se1 −1.36 (principal values −2.03, −1.37 and −0.67), Se2 −1.98 (principal values −2.46, −1.95 and −1.54).", "Where the gap without exact exchange is narrow or closed, as it is here, HSE06's electronic permittivity can be far off.", "The remaining notes are on the crystal's structure and ground state.", "Against the structure on which the magnetic orders were first compared, the lowest one's relaxation strains the crystal by up to 2.0% and shifts atoms by up to 0.06 Å."]}, "run_times": {"this_property": ["HSE06 single point (14 atoms, 36 k-points, spin-polarised): 72 s on 16 vCPUs (AMD EPYC).", "HSE06 DFPT permittivity and Born charges with their ground state (14 atoms, 36 k-points, spin-polarised): 47 min on 32 vCPUs (AMD EPYC).", "PBEsol+U single point, 4 runs (14 atoms, spin-polarised): from 10 s (25 k-points, light settings) to 19 s (40 k-points) on 4 vCPUs (AMD EPYC), summing to 57 s.", "PBEsol+U single point (14 atoms, 180 k-points, spin-polarised): 24 s on 16 vCPUs (AMD EPYC).", "PBEsol+U search for the lowest filling of the orbitals, 2 runs (14 atoms, 15 k-points, spin-polarised, light settings): 10 s to 2.3 min each on 4 vCPUs (AMD EPYC).", "PBEsol+U single point with band energies, 3 runs (14 atoms, 180 k-points, spin-polarised): from 19 s (bands at 30 k-points) to 52 s (bands at 275 k-points) on 16 vCPUs (AMD EPYC), summing to 99 s.", "HSE06 DFPT permittivity and Born charges with their ground state, with its SCF unconverged, 2 runs (14 atoms, 135 k-points, spin-polarised): 3.3 to 7.0 min each on 32 vCPUs (AMD EPYC).", "Together these used 32 vCPU-hours."]}}